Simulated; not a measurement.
{"formula": "MgSn2O2(PO4)2", "space_group": "Fdd2", "property": "band gap", "method": {"name": "HSE06, without phonons or spin–orbit coupling, but for the values that name the coupling", "program": "dft", "known_error": "In our tests on crystals other than halides to which it gave 4 to 6 eV, HSE06 missed 14 measured band gaps by 0.4 eV on average, nearly always too narrow, and 28 edges of absorption by as much, either way."}, "notes": ["The change that spin–orbit coupling makes to the gap is from HSE06 made self-consistent with it."], "values": {"band_gap_eV": 4.78, "gap_type": "direct", "valence_top_at": "Γ", "conduction_bottom_at": "Γ", "least_direct_gap_eV": 4.78, "band_gap_with_spin_orbit_eV": 4.78, "least_direct_gap_with_spin_orbit_eV": 4.78}, "structure": {"cell": {"a": 12.255, "b": 16.591, "c": 7.275}, "sites": [["Mg", "8a", 0, 0, 0], ["Sn", "16b", 0.1093, 0.1111, 0.3636], ["P", "16b", -0.0001, 0.2936, 0.2292], ["O", "16b", 0.0032, 0.1537, 0.5567], ["O", "16b", 0.013, 0.422, 0.7088], ["O", "16b", 0.0212, 0.348, 0.3959], ["O", "16b", 0.0955, 0.2321, 0.2148], ["O", "16b", 0.1062, 0.2559, 0.7471]], "relaxed_in": "r²SCAN", "starting_structure": "a calculated one from the Alexandria database"}, "ground_state": {"method": "r²SCAN", "program": "dft", "energy_above_hull_meV_per_atom": 93, "band_gap_eV": 3.62, "band_gap_with_spin_orbit_eV": 3.63, "magnetic_order": "none"}, "run_times": {"this_property": ["HSE06 single point with band energies (30 atoms, 3×3×3 k-mesh, bands at 4 k-points): 62 s on 16 vCPUs (AMD EPYC).", "HSE06 single point (30 atoms, 15 k-points): 20 s on 16 vCPUs (AMD EPYC).", "HSE06+SOC single point (30 atoms, 15 k-points): 3.0 min on 16 vCPUs (AMD EPYC).", "Together these used 71 vCPU-minutes."]}}